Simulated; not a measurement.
{"formula": "W2MoTe4Se2", "space_group": "P3m1", "property": "effective masses", "method": {"name": "r²SCAN+rVV10 without spin–orbit coupling or phonons, as the bare bands' conductivity masses, averaged over each edge's carriers at 300 K", "program": "The DFT code and BoltzTraP2 26.3.1"}, "notes": ["A carrier's mass is the harmonic mean over directions.", "The distance to the next band is the least at one k-point, among the states within 0.1 eV of the edge.", "Spin–orbit coupling on its heavy atoms can change the masses markedly.", "Values are capped at 50 mₑ. A heavier mass is only rough, and the interpolation's noise can make it far too light.", "The remaining notes are on the crystal's structure and ground state.", "The ground state's two gaps alone don't show whether spin–orbit coupling has inverted the bands.", "With spin–orbit coupling a gap in r²SCAN+rVV10 is usually too narrow, unless the bands are inverted, so it needn't be nearer the real one than the gap without."], "caution": "Some of these results are doubtful; see the notes after them.", "values": {"electron_mass_mₑ": 0.46, "electron_masses_by_direction_mₑ": {"in the ab plane": 0.31, "along c": "over 50"}, "electron_density_of_states_mass_mₑ": 1.1, "effective_density_of_conduction_states_at_300_K_per_cm3": 3e+19, "conduction_bottom_at": "H", "distance_to_the_next_conduction_band_eV": 0.7, "hole_mass_mₑ": 0.84, "hole_masses_by_direction_mₑ": {"in the ab plane": 0.56, "along c": "over 50"}, "hole_density_of_states_mass_mₑ": 1.5, "effective_density_of_valence_states_at_300_K_per_cm3": 4.8e+19, "valence_top_at": "H", "distance_to_the_next_valence_band_eV": 0.15}, "structure": {"cell": {"a": 3.451, "c": 21.481}, "sites": [["W", "1a", 0, 0, 0], ["W", "1b", "1/3", "2/3", 0.3173], ["Mo", "1a", 0, 0, 0.652], ["Te", "1a", 0, 0, 0.2319], ["Te", "1a", 0, 0, 0.4027], ["Te", "1b", "1/3", "2/3", 0.5668], ["Te", "1b", "1/3", "2/3", 0.7371], ["Se", "1b", "1/3", "2/3", 0.0752], ["Se", "1b", "1/3", "2/3", 0.9248]], "relaxed_in": "r²SCAN+rVV10", "starting_structure": "a calculated one from the Alexandria database"}, "ground_state": {"method": "r²SCAN+rVV10", "program": "dft", "energy_above_hull_meV_per_atom": 51, "magnetic_order": "none"}, "notes_on_the_results": {"notes": ["Electrons, whose edge lies at H: 0.31 mₑ in the ab plane and over 100000 along c, with a harmonic mean of 0.46. Their density-of-states mass, with all bands and valleys, is 1.12 mₑ. At the edge's own wavevector, the next band lies 0.77 eV higher. Among the states within 0.1 eV of the edge, that vertical distance falls to about 0.70 eV.", "Holes, whose edge lies at H: 0.56 mₑ in the ab plane and 140 along c, with a harmonic mean of 0.84. Their density-of-states mass, with all bands and valleys, is 1.53 mₑ. At the edge's own wavevector, the next band lies 0.19 eV lower. Among the states within 0.1 eV of the edge, that vertical distance falls to about 0.15 eV.", "The remaining notes are on the crystal's structure and ground state.", "In r²SCAN+rVV10, a gap as narrow as this crystal's is often half the real one, or less."], "on_the_method": {"known_error": "Spin–orbit coupling takes much of this crystal's gap, so these masses can be far off, which our tests don't cover."}}, "run_times": {"this_property": ["r²SCAN+rVV10 single point with band energies, 3 runs (9 atoms, 144 k-points): from 11 s (bands at 1 k-point) to 20 s (bands at 20 k-points) on 4 vCPUs (AMD EPYC), summing to 51 s.", "r²SCAN+rVV10 single point with band energies, 4 runs (9 atoms, 144 k-points): from 11 s (bands at 87 k-points) to 32 s (bands at 320 k-points) on 16 vCPUs (AMD EPYC), summing to 81 s.", "BoltzTraP2, band interpolation and Boltzmann transport (9 atoms, 3 bands, 183 irreducible k-points): 15 s on 4 vCPUs (AMD EPYC).", "Together these used 26 vCPU-minutes."]}}